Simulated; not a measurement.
{"formula": "NaTaO3", "space_group": "P4/mbm", "property": "orbital make-up of the electronic states", "method": {"name": "r²SCAN, with Löwdin's projections of the states", "program": "our DFT code", "known_error": "In our tests on 61 crystals, our DFT code and VASP agreed within 0.05 eV on a centre and 1 point on a share nine times in ten, but another choice of orbitals often changes a share by 10 to 60% of itself, and typically moves a centre by 0.1 eV, or by 0.3 for an early metal's d and 0.7 for a metal's p."}, "notes": ["Our DFT code projects the states on free atoms' orbitals, made orthogonal by Löwdin's method, and our own script averages over energy, so counts and shares are approximate.", "A shell's centre is the mean energy of the middle 80% of its filled states, over all its element's atoms, and its marks are the means around their 10% and 90% points. Its count includes its share of the bonds, so a formally empty shell has one too.", "What a shell has below the lowest energy that is counted, as in the 2s bands of N, O and F, is left out, so its count can be short.", "Energies are from the valence-band top, and states are counted down to −12 eV. A shell may have gaps between its marks, so its centre is a mean and needn't be a level. Weight in a distant band can pull a mark far out, and the centre too.", "The shares of the highest filled and the lowest empty state are means over any states that are degenerate with them. Those within 0.3 eV can differ, since a flatter band nearby can outweigh that state.", "The rest of the states lies in shells that aren't named, such as most elements' outer s, or in no orbital, as between the atoms. Most metals' empty p shells aren't projected on, so their neighbours' counts and shares take in part of that weight.", "These states are calculated without spin–orbit coupling, which would split Ta 5d.", "The remaining notes are on the crystal's structure and ground state.", "A real form can lie above another if it is made at high pressure or temperature. DFT can also misrank two forms, as r²SCAN puts rutile above anatase, and hcp Co above bcc.", "The gap in r²SCAN is typically 20 to 30% too narrow, by our tests.", "With spin–orbit coupling a gap in r²SCAN is usually too narrow, so it needn't be nearer the real one than the gap without."], "values": {"filled_shells": {"Ta 5d": {"electrons_per_atom": 2.3, "centre_eV": -3.85, "lower_mark_eV": -5.4, "upper_mark_eV": -2.1}, "O 2p": {"electrons_per_atom": 5.0, "centre_eV": -2.38, "lower_mark_eV": -4.8, "upper_mark_eV": -0.6}}, "shares_within_0.3_eV_of_the_valence_band_top_percent": {"O 2p": 99, "the rest": 1}, "shares_within_0.3_eV_of_the_conduction_band_bottom_percent": {"Ta 5d": 96, "O 2p": 3, "the rest": 1}, "shares_of_the_highest_filled_state_percent": {"O 2p": 100}, "shares_of_the_lowest_empty_state_percent": {"Ta 5d": 100}}, "structure": {"cell": {"a": 5.48, "c": 3.955}, "sites": [["Na", "2c", 0, 0.5, 0.5], ["Ta", "2a", 0, 0, 0], ["O", "2b", 0, 0, 0.5], ["O", "4g", 0.1984, 0.6984, 0]], "relaxed_in": "r²SCAN", "starting_structure": "a measured one from the Crystallography Open Database"}, "ground_state": {"method": "r²SCAN", "program": "our DFT code", "energy_above_hull_meV_per_atom": 8, "magnetic_order": "none"}, "notes_on_the_results": {"notes": ["The remaining notes are on the crystal's structure and ground state.", "The crystal lies 8 meV per atom above another structure of this formula, a measured one (COD 2310716) in space group Pnma."]}, "run_times": {"this_property": ["Our DFT code, r²SCAN single point with density of states (10 atoms, 175 k-points, 1,400-point k-mesh for the density of states): 7 s on 16 vCPUs (AMD EPYC)."]}}